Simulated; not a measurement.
{"formula": "Eu2IrGa3", "space_group": "P6_3/mmc", "property": "Mössbauer parameters", "of": {"nucleus": "193Ir"}, "method": {"name": "r²SCAN", "program": "dft", "known_error": "These runs use the DFT code's usual PAW data, as the ground state did."}, "notes": ["The hyperfine field rests on the calculated magnetic order, leaves out its orbital and dipolar parts, which can be as large, and isn't given as a value. It has hardly been tested at this nucleus, and may be several times off.", "Spin–orbit coupling is left out, which can move the gradients at and beside Eu and Ir. In our tests it moved some heavy elements' by next to nothing, and Bi's in Bi₂Se₃ by over half.", "The gradients are those of the magnetic state, whose order, uneven filling of the orbitals or slight distortion can give a site a gradient or an asymmetry that the structure's symmetry forbids.", "The remaining notes are on the crystal's structure and ground state.", "r²SCAN puts Eu's filled 4f levels too high, which narrows the gap of a compound of divalent Eu or closes it, and its volume can be 5% too small.", "r²SCAN can choose the wrong magnetic order in a metal."], "caution": "The crystal's structure or ground state is in some doubt; see the notes after the results.", "values": {"sites": {"Ir": {"isomer_shift_mm_per_s": 0.09, "quadrupole_splitting_mm_per_s": -0.76, "Vzz_1e21_V_per_m2": -4.85, "asymmetry": 0.34, "Vzz_axis": "along c", "contact_hyperfine_field_T": null}}}, "structure": {"cell": {"a": 5.634, "c": 8.651}, "sites": [["Eu", "4f", "1/3", "2/3", 0.0526], ["Ir", "2a", 0, 0, 0], ["Ga", "6h", 0.8406, 0.6812, 0.25]], "relaxed_in": "r²SCAN", "starting_structure": "a measured one from the Crystallography Open Database"}, "ground_state": {"method": "r²SCAN", "program": "dft", "energy_above_hull_meV_per_atom": 0, "magnetic_order": "antiferromagnetic", "kind_of_order_is_decided_in_this_method": false}, "notes_on_the_results": {"notes": ["The parameters are for atoms at rest. Velocities are for the γ ray of 73 keV. The splitting has the sign of eQVzz, for the ground level's tabulated quadrupole moment Q of +751 mb (Stone, IAEA, INDC(NDS)-0833, 2021).", "At Ir the calculation gives a contact hyperfine field of size 10.6 T.", "By Löwdin's projections in the DFT code, Ir's d orbitals hold 8.00 electrons, and dxy + dx²−y² − (dxz + dyz)/2 − dz² is +0.15, with z along the axis of Vzz. These counts move charge from anions to cations, so they compare only between sites with like neighbours, and to about 0.03 electron. A positive imbalance makes Vzz more positive, but uneven p orbitals, which aren't counted, often outweigh it.", "The isomer shift is against Ir metal, from the density at the nucleus by a straight line that is fitted to the measured shifts of 7 sites. So few sites make the known error itself unsure, and five of them are complex ions, which we calculated in salts of our own choice.", "The remaining notes are on the crystal's structure and ground state.", "The magnetic order is undecided, since the lowest states are too close to rank with confidence.", "Spin–orbit coupling takes the ground state's density of states at the Fermi level from 0.81 to 0.99 per eV per atom. So large a change may come from a sharp peak, and is then unreliable."]}, "run_times": {"this_property": ["r²SCAN single point with electric field gradients (24 atoms, 400 k-points, spin-polarised): 2.5 min on 16 vCPUs (Intel Xeon).", "r²SCAN single point with electric field gradients on a coarser k-mesh as a check (24 atoms, 200 k-points, spin-polarised): 71 s on 16 vCPUs (Intel Xeon).", "r²SCAN single point (24 atoms, 300 k-points, spin-polarised): 4.5 min on 16 vCPUs (AMD EPYC).", "Together these used 2.2 vCPU-hours."]}}